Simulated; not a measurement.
{"formula": "MgB3O3(OH)5·5H2O", "space_group": "P-1", "property": "Bader charges", "method": {"name": "r²SCAN+rVV10, with Bader's analysis of the density", "program": "our DFT code", "known_error": "In our tests on over 100 crystals, our DFT code's and VASP's mean charges of an element differed by 0.01 e in the median, and by about 0.3 e at most, in perchlorates, where our DFT code's match a calculation with all the electrons."}, "notes": ["Sites are numbered by element in the order of the structure's list, and are given only where an element's atoms differ by 0.05 e or more.", "A Bader charge is not an oxidation state: in a salt it's usually smaller, and in an alloy it also counts how the atoms share the space.", "Our own script averages the atoms' charges, and gives any maximum of the density on a bond between two like atoms of a non-metal or metalloid to those atoms.", "The remaining notes are on the crystal's structure and ground state.", "The gap in r²SCAN+rVV10 is typically 20 to 30% too narrow, by our tests."], "caution": "The crystal's structure or ground state is in some doubt; see the notes after the results.", "values": {"mean_charges_e": {"Mg": 1.78, "H": 0.63, "B": 2.43, "O": -1.43}, "charges_of_unlike_sites_e": {"O1": -1.24, "O2": -1.34, "O3": -1.46, "O4": -1.29, "O5": -1.33, "O6": -1.46, "O7": -1.4, "O8": -1.61, "O9": -1.32, "O10": -1.43, "O11": -1.61, "O12": -1.47, "O13": -1.61}, "mean_basin_volumes_Å3": {"Mg": 4.6, "H": 1.7, "B": 1.3, "O": 15.7}}, "structure": {"cell": {"a": 6.376, "b": 8.246, "c": 10.443, "alpha": 105.75, "beta": 99.14, "gamma": 109.24}, "sites": [["Mg", "2i", 0.1958, 0.3463, 0.2689], ["H", "2i", 0.0419, 0.7226, 0.19], ["H", "2i", 0.0292, 0.297, 0.4659], ["H", "2i", 0.0819, 1.0179, 0.8743], ["H", "2i", 0.1364, 0.5468, 0.7599], ["H", "2i", 0.1737, 0.2508, 0.7664], ["H", "2i", 0.146, 0.9044, 0.4017], ["H", "2i", 0.1947, 0.0271, 0.1647], ["H", "2i", 0.1824, 0.7269, -0.0005], ["H", "2i", 0.2294, 0.2285, 0.4788], ["H", "2i", 0.2441, 0.5227, 0.0819], ["H", "2i", 0.2898, 0.3373, 0.0295], ["H", "2i", 0.3177, 0.6883, 0.4536], ["H", "2i", 0.377, 0.5336, 0.616], ["H", "2i", 0.4239, 0.7055, 0.3281], ["H", "2i", 0.4054, 0.1216, 1.028], ["B", "2i", 0.3064, 0.9833, 0.6027], ["B", "2i", 0.3522, 0.7678, 0.7265], ["B", "2i", 0.4957, 0.8835, 0.1456], ["O", "2i", 0.0492, 0.2897, 0.7427], ["O", "2i", 0.0743, 0.0721, 0.1826], ["O", "2i", 0.1431, 0.6681, 0.7641], ["O", "2i", 0.1937, 0.3327, 0.4697], ["O", "2i", 0.213, 0.3999, 0.0875], ["O", "2i", 0.2434, 0.0151, 0.4826], ["O", "2i", 0.2573, 0.7417, 0.0927], ["O", "2i", 0.2659, 0.8091, 0.6001], ["O", "2i", 0.3331, 0.6186, 0.3661], ["O", "2i", 0.3614, 0.1553, 0.9468], ["O", "2i", 0.4064, 0.1318, 0.7218], ["O", "2i", 0.4755, 0.6493, 0.6907], ["O", "2i", 0.4901, 0.0636, 0.1655]], "relaxed_in": "r²SCAN+rVV10", "starting_structure": "a measured one from the Crystallography Open Database"}, "ground_state": {"method": "r²SCAN+rVV10", "program": "our DFT code", "energy_above_hull_meV_per_atom": 0, "magnetic_order": "none"}, "notes_on_the_results": {"notes": ["The remaining notes are on the crystal's structure and ground state.", "Learned potentials relaxed some other structures of this formula and put them higher, and DFT didn't calculate them, so one may still be lower."]}, "run_times": {"this_property": ["Our DFT code, r²SCAN+rVV10 single point with Bader charges (64 atoms, 96 k-points): 44 s on 16 vCPUs (AMD EPYC)."]}}